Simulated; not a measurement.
{"formula": "YNb2Fe2", "space_group": "I4/mmm", "property": "electric field gradients and quadrupole couplings", "method": {"name": "r²SCAN", "program": "dft", "known_error": "In our tests on 74 crystals, none a known magnet or with a U, 83 quadrupole couplings lay typically 10% from the measured ones, but small ones can be far off, and in four salts with nearly degenerate d orbitals Fe's Mössbauer splittings were mostly 1.6 to 3 times too large."}, "notes": ["The gradients are for atoms at rest. Vzz is the tensor's principal value of largest size. A coupling is the size of eQVzz/h, for the isotope's tabulated quadrupole moment Q (Stone, IAEA, INDC(NDS)-0833, 2021).", "The gradients are those of the magnetic state, whose order, uneven filling of the orbitals or slight distortion can give a site a gradient or an asymmetry that the structure's symmetry forbids. Where it makes a site's atoms differ, the largest is given. An NQR line leaves out the hyperfine field of that order, which would split it.", "The remaining notes are on the crystal's structure and ground state.", "r²SCAN puts the magnetic metals Cr, Fe and Co too low in energy beside many of their compounds, so one that has been made can seem unstable, most of all where that element is among its competing phases.", "r²SCAN can give a metal moments that are too large, or that the real one lacks, and can choose the wrong order."], "caution": "Some of these results are doubtful; see the notes after them.", "structure": {"cell": {"a": 4.256, "c": 9.992}, "sites": [["Y", "2a", 0, 0, 0], ["Nb", "4d", 0, 0.5, 0.25], ["Fe", "4e", 0, 0, 0.3864]], "relaxed_in": "r²SCAN", "starting_structure": "a calculated one from the Alexandria database"}, "values": {"sites": {"Y": {"Vzz_1e21_V_per_m2": 3.28, "asymmetry": 0.0}, "Nb": {"Vzz_1e21_V_per_m2": 8.68, "asymmetry": 0.0, "Vzz_axis": "along c", "isotope": "93Nb", "quadrupole_coupling_size_MHz": 67.2, "highest_NQR_line_MHz": 11.2}, "Fe": {"Vzz_1e21_V_per_m2": -1.32, "asymmetry": 0.0}}}, "ground_state": {"method": "r²SCAN", "program": "dft", "energy_above_hull_meV_per_atom": 181, "magnetic_order": "antiferromagnetic"}, "notes_on_the_results": {"notes": ["By Löwdin's projections, Nb's d orbitals hold 4.45 electrons, and dxy + dx²−y² − (dxz + dyz)/2 − dz² is +0.03, with z along the axis of Vzz. These counts move charge from anions to cations, so they compare only between sites with like neighbours, and to about 0.03 electron. A positive imbalance makes Vzz more positive, but uneven p orbitals, which aren't counted, often outweigh it.", "At Y and Fe, a coarser mesh of k-points may change the gradient by up to a quarter, or by 0.04 × 10²¹ V/m² where it is small."]}, "run_times": {"this_property": ["r²SCAN single point with electric field gradients (5 atoms, 4,500 k-points, spin-polarised): 83 s on 16 vCPUs (AMD EPYC).", "r²SCAN single point with electric field gradients (5 atoms, 2,025 k-points, spin-polarised): 2.6 min on 4 vCPUs (AMD EPYC).", "r²SCAN single point (5 atoms, 972 k-points, spin-polarised): 93 s on 4 vCPUs (AMD EPYC).", "Together these used 39 vCPU-minutes."]}}